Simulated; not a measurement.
{"formula": "Na6PoO5", "space_group": "I4mm", "property": "spin–orbit splittings at the band edges", "method": {"name": "r²SCAN with spin–orbit coupling", "program": "dft", "known_error": "In our tests on 11 semiconductors with no atom heavier than tellurium, r²SCAN's split-off energies were typically 5% under the measured ones (in Carrier and Wei, arXiv:cond-mat/0403409), while its gaps are usually too narrow, and its spin splittings have had only one test against measurement (Sakano et al., arXiv:1205.3005)."}, "notes": ["The bands, and so the gap, were made self-consistent with spin–orbit coupling, with no atom moved.", "Coordinates of k are in the reciprocal axes of the conventional cell.", "The remaining notes are on the crystal's structure and ground state.", "Nearly all the compounds of Po from which the hull is built are copies of like elements' compounds, so a missing competing phase is likelier than usual.", "Without spin–orbit coupling, the gap in r²SCAN of a compound of Pb, Bi or Po can be far wider than the real one, as it is in PbTe and Bi₂Te₃.", "With spin–orbit coupling a gap in r²SCAN is usually too narrow, so it needn't be nearer the real one than the gap without."], "structure": {"cell": {"a": 7.864, "c": 5.515}, "sites": [["Na", "4b", 0, 0.5, 0], ["Na", "8c", 0.199, 0.199, 0.0947], ["Po", "2a", 0, 0, 0.6566], ["O", "2a", 0, 0, 0.2719], ["O", "8d", 0.2752, 0, 0.7579]], "relaxed_in": "r²SCAN", "starting_structure": "a guess, made by putting other elements into another crystal's structure, with its cell estimated from like compounds, by learned potentials and a fit to DFT's volumes"}, "values": {"r²SCAN_gap_without_the_coupling_eV": 2.48, "r²SCAN_gap_with_the_coupling_eV": 2.05, "valence_top_at": "zone-boundary point k = (0.5, 0.5, 0.5)", "conduction_bottom_at": "near k = (0.28, 0.27, 0.49)", "valence_spin_splitting_meV": 0, "conduction_spin_splitting_meV": 120}, "ground_state": {"method": "r²SCAN", "program": "dft", "energy_above_hull_meV_per_atom": 25, "magnetic_order": "none"}, "notes_on_the_results": {"notes": ["Without the coupling, neither edge is a threefold level that lies clear of the other bands, so no split-off energy is given.", "Spins at the valence edge: the band's two branches lie within 1 meV of each other. The edge is a valley away from the k-points at which time reversal makes them meet, so it has no linear coefficient.", "Spins at the conduction edge: the band's two branches lie 118 meV apart. The edge is a valley away from the k-points at which time reversal makes them meet, so it has no linear coefficient. Of such points the band comes nearest to the edge at the zone-boundary point k = (0.5, 0, 0.5), 53 meV higher, near which its branches part by 2αk, with α of 0.40 eV Å roughly along [3 0 2], 0.29 along [0 1 0], and next to nothing at right angles to both."]}, "run_times": {"this_property": ["r²SCAN+SOC single point with band energies (12 atoms, 48 k-points, with a search for the band edges over many further k-points): 2.2 min on 16 vCPUs (Intel Xeon)."]}}